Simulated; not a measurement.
{"formula": "C5H10N2O8Zn", "space_group": "P-1", "property": "band gap", "method": {"name": "HSE06, without phonons or spin–orbit coupling, but for the values that name the coupling", "program": "dft", "known_error": "In our tests on crystals of molecules or rare-gas atoms, HSE06's gap was 2 to 4.6 eV narrower than our G₀W₀'s and 3.8 narrower than one measured band gap, though 0.3 above one edge of absorption."}, "notes": ["Coordinates of k are in the reciprocal axes of the conventional cell."], "structure": {"cell": {"a": 6.071, "b": 7.546, "c": 10.811, "alpha": 86.37, "beta": 80.17, "gamma": 78.97}, "sites": [["N", "2i", 0.1368, 0.2159, 0.3369], ["N", "2i", 0.2367, 0.1577, 0.4351], ["H", "2i", 0.1069, 0.9249, 0.1441], ["H", "2i", 0.1843, 0.257, 0.8913], ["H", "2i", 0.1711, 0.6018, 0.1957], ["H", "2i", 0.2569, 0.6402, 0.4236], ["H", "2i", 0.2346, 0.4428, 0.9175], ["H", "2i", 0.2823, 0.9474, 0.0188], ["H", "2i", 0.3218, 0.7638, 0.8719], ["H", "2i", 0.3986, 0.0827, 0.4208], ["H", "2i", 0.4108, 0.4994, 0.2195], ["H", "2i", 0.3963, 0.9376, 0.8056], ["Zn", "2i", 0.2241, 0.2592, 0.1365], ["C", "2i", 0.0724, 0.6963, 0.6168], ["C", "2i", 0.0984, 0.2052, 0.5447], ["C", "2i", 0.1055, 0.6993, 0.4856], ["C", "2i", 0.1749, 0.1517, 0.6665], ["C", "2i", 0.2234, 0.6176, 0.7076], ["O", "2i", 0.0481, 0.2175, 0.7645], ["O", "2i", 0.136, 0.6402, 0.8245], ["O", "2i", 0.1894, 0.0094, 0.0923], ["O", "2i", 0.2544, 0.3169, 0.9479], ["O", "2i", 0.299, 0.5087, 0.1612], ["O", "2i", 0.3589, 0.0424, 0.6665], ["O", "2i", 0.4203, 0.5405, 0.6699], ["O", "2i", 0.4208, 0.8511, 0.8775]], "relaxed_in": "r²SCAN+rVV10", "starting_structure": "a measured one from the Crystallography Open Database"}, "values": {"band_gap_eV": 5.02, "gap_type": "indirect", "valence_top_at": "zone-boundary point k = (0, 0.5, 0.5)", "conduction_bottom_at": "zone-boundary point k = (0.5, 0.5, 0.5)", "least_direct_gap_eV": 5.11, "least_direct_gap_at": "zone-boundary point k = (0.5, 0.5, 0.5)", "band_gap_with_spin_orbit_eV": 5.02}, "ground_state": {"method": "r²SCAN+rVV10", "program": "dft", "energy_above_hull_meV_per_atom": 120, "band_gap_eV": 4.06, "magnetic_order": "none"}, "notes_on_the_results": {"notes": ["Spin–orbit coupling doesn't change the gap in r²SCAN on this structure, and so is taken not to change HSE06's."]}, "run_times": {"this_property": ["HSE06 single point with band energies (52 atoms, 12 k-points, bands at 6 k-points): 42 s on 16 vCPUs (Intel Xeon).", "r²SCAN single point, 2 runs (52 atoms): 10 s (24 k-points) and 32 s (90 k-points) on 16 vCPUs (Intel Xeon).", "r²SCAN single point with band energies, 3 runs (52 atoms, 24 k-points): from 16 s (bands at 30 k-points) to 36 s (bands at 111 k-points) on 16 vCPUs (Intel Xeon), summing to 77 s.", "r²SCAN+SOC single point with band energies (52 atoms, 24 k-points, with a search for the band edges over many further k-points): 27 s on 16 vCPUs (Intel Xeon).", "Together these used 50 vCPU-minutes.", "Of these, the runs added for a study of the band edges with spin–orbit coupling (methods run: r²SCAN, r²SCAN+SOC) used 39 vCPU-minutes.", "A calculation may also rest on runs that weren't added for it."]}}